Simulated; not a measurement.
{"formula": "K3NpSn2S6", "space_group": "C2/m", "property": "orbital make-up of the electronic states", "method": {"name": "r²SCAN+rVV10, with Löwdin's projections of the states", "program": "our DFT code", "known_error": "In our tests on 61 crystals, our DFT code and VASP agreed within 0.05 eV on a centre and 1 point on a share nine times in ten, but another choice of orbitals often changes a share by 10 to 60% of itself, and typically moves a centre by 0.1 eV, or by 0.3 for an early metal's d and 0.7 for a metal's p."}, "notes": ["Our DFT code projects the states on free atoms' orbitals, made orthogonal by Löwdin's method, and our own script averages over energy, so counts and shares are approximate.", "A shell's centre is the mean energy of the middle 80% of its filled states, over all its element's atoms, and its marks are the means around their 10% and 90% points. Its count includes its share of the bonds, so a formally empty shell has one too.", "In reality the 5f states of Np are much changed by spin–orbit coupling and by correlation, which are left out, so their figures are only a rough guide.", "Densities of states are of both spins, and are converged to about 5%, except beside narrow peaks and in dips. Those at the Fermi level are averaged over about 0.1 eV, so beside a steep edge they take in its tail.", "The empty d shell of K isn't projected on, though those of Ca, Sr and Ba are. So the other atoms' figures take in part of that weight, and can read up to about a fifth higher than they would beside one of those three.", "The rest of the states lies in shells that aren't named, such as most elements' outer s, or in no orbital, as between the atoms. Most metals' empty p shells aren't projected on, so their neighbours' counts and shares take in part of that weight.", "The d shell of Np is wide enough to take in part of the neighbours' states, so its weight in the filled states and at the Fermi level can be too high.", "These states are calculated without spin–orbit coupling, which would split Sn 5p.", "The remaining notes are on the crystal's structure and ground state.", "A partly filled 5f shell has several states in r²SCAN, and a calculation can end in one that is up to 0.1 eV per atom above the lowest, with another gap and another ranking of the magnetic orders.", "The ground state's moments on neptunium are the spins alone, without the orbital moments that spin–orbit coupling brings. The real moments on neptunium, and their order, may be quite different, or they may vanish.", "r²SCAN+rVV10 can give a metal moments that are too large, or that the real one lacks, and can choose the wrong order."], "structure": {"cell": {"a": 7.116, "b": 12.325, "c": 7.526, "beta": 108.33}, "sites": [["K", "2a", 0, 0, 0], ["K", "4g", 0, 0.3277, 0], ["Np", "2d", 0, 0.5, 0.5], ["Sn", "4h", 0, 0.1659, 0.5], ["S", "4i", 0.2478, 0, 0.704], ["S", "8j", 0.2277, 0.3397, 0.7026]], "relaxed_in": "r²SCAN+rVV10", "starting_structure": "a calculated one from the Alexandria database"}, "values": {"filled_shells": {"K 3p": {"electrons_per_atom": 6.0, "centre_eV": -14.05, "lower_mark_eV": -14.2, "upper_mark_eV": -13.7}, "Np 6d": {"electrons_per_atom": 2.4, "centre_eV": null, "lower_mark_eV": null, "upper_mark_eV": -0.8}, "Np 5f": {"electrons_per_atom": 3.9, "centre_eV": -1.26, "lower_mark_eV": -2.4, "upper_mark_eV": -0.7}, "Sn 5s": {"electrons_per_atom": 1.8, "centre_eV": -5.44, "lower_mark_eV": -9.4, "upper_mark_eV": -0.3}, "Sn 5p": {"electrons_per_atom": 1.7, "centre_eV": null, "lower_mark_eV": null, "upper_mark_eV": -2.7}, "S 3p": {"electrons_per_atom": 4.7, "centre_eV": -2.74, "lower_mark_eV": -4.6, "upper_mark_eV": -1.6}}, "states_at_the_fermi_level_per_eV_per_atom": 0.28, "mean_states_per_eV_per_atom_in_ranges_from_the_fermi_level": {"−1.5 to 0 eV": 0.33, "−0.3 to 0 eV": 0.28, "0 to 0.3 eV": 0.23, "0 to 1.5 eV": 0.3}, "shares_at_the_fermi_level_percent": {"S 3p": 49, "Sn 5s": 27, "Np 5f": 15, "Np 6d": 4, "Sn 5p": 1, "the rest": 5}, "states_at_the_fermi_level_per_eV_per_atom_of_its_element": {"Np 6d": 0.13, "Np 5f": 0.5, "Sn 5s": 0.47, "Sn 5p": 0.015, "S 3p": 0.28}}, "ground_state": {"method": "r²SCAN+rVV10", "program": "our DFT code", "energy_above_hull_meV_per_atom": 33, "magnetic_order": "antiferromagnetic"}, "notes_on_the_results": {"notes": ["Part of Np 6d lies far down, among the s bands, which pull its lower mark down to −12.7 eV, and can pull its centre too, which comes out at −4.82 eV, so neither is given as a value.", "Part of Sn 5p lies far down, among the s bands, which pull its lower mark down to −12.6 eV, and can pull its centre too, which comes out at −4.97 eV, so neither is given as a value.", "Energies are from the Fermi level, and states are counted down to −12 eV, or −17 for K 3p, Np 6d, Sn 5s, Sn 5p and S 3p. A shell may have gaps between its marks, so its centre is a mean and needn't be a level. Weight in a distant band can pull a mark far out, and the centre too.", "Within 1.5 eV of the Fermi level the density of states, per eV and atom and averaged over about 0.1 eV, is highest (1.21) at +1.00 eV. It stays above half of that from +0.88 to +1.18 eV. Unaveraged, it is under 0.002, as in a gap or a very light band, from about −1.72 to −1.22 eV.", "The remaining notes are on the crystal's structure and ground state.", "The ground state's Fermi level lies about 0.5 eV below a gap of about 0.5 eV, with 2 holes between them for every 24 atoms. r²SCAN puts the filled 5f levels of neptunium too high and the empty ones too low, which can close a gap."]}, "run_times": {"this_property": ["Our DFT code, r²SCAN+rVV10 single point with density of states (24 atoms, 120 k-points, 480-point k-mesh for the density of states, spin-polarised): 5.0 min on 16 vCPUs (Intel Xeon)."]}}